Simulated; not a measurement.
{"formula": "BaMg9In2", "space_group": "I4_1/amd", "property": "relaxed structure and formation energy", "method": {"name": "r²SCAN", "program": "dft", "known_error": "On alloys and other crystals with few anions or none in our tests, it missed measured formation enthalpies by 0.05 eV per atom and volumes by 1.5% on average. Its competing phases and elements may have used any of our builds. Put on one zero, their energies agreed within 0.13 meV per atom in nine of ten, but about one magnetic run in fifty ended in another state."}, "notes": ["A learned potential took the relaxation's first steps, and DFT finished it. No distortion of lower symmetry was looked for, except any that an order of spins or orbitals brings, so the crystal may be unstable against one.", "The hull is built from a list of measured and predicted phases of these elements, in the same method. Most of those were relaxed by a learned potential and then loosely by DFT, which in a few left the potential's cell as it was.", "The states at the Fermi level are averaged over about 0.1 eV.", "A label such as Mg1 counts that element's sites, in the structure's order.", "The formation energy is relative to bcc Ba, hcp Mg and tetragonal In.", "Our list of phases has no other structure of this formula, so none was compared."], "structure": {"origin_choice": 2, "cell": {"a": 12.331, "c": 8.017}, "sites": [["Ba", "4a", 0, 0.75, 0.125], ["Mg", "4b", 0, 0.25, 0.375], ["Mg", "32i", 0.1237, 0.0464, 0.1826], ["In", "8d", 0, 0, 0.5]], "relaxed_in": "r²SCAN", "before_relaxation": {"source": "a calculated one from the Alexandria database", "space_group": "I4_1/amd", "origin_choice": 2, "cell": {"a": 12.415, "c": 8.025}, "sites": [["Ba", "4a", 0, 0.75, 0.125], ["Mg", "4b", 0, 0.25, 0.375], ["Mg", "32i", 0.1232, 0.0467, 0.1807], ["In", "8d", 0, 0, 0.5]]}}, "values": {"formation_energy_eV_per_atom": -0.164, "energy_above_hull_meV_per_atom": 12, "cohesive_energy_eV_per_atom": 2.02, "band_gap_eV": 0.0, "states_at_fermi_level_per_eV_per_atom": 0.45, "unenhanced_sommerfeld_coefficient_mJ_per_K2_per_mol_of_atoms": 1.07, "density_g_per_cm3": 3.19, "volume_Å3_per_atom": 25.4, "magnetic_order": "none", "dimensions_of_bonding": 3, "is_polar": false, "nearest_neighbours_Å": {"Mg–In": 3.0, "Ba–Mg": 3.84}, "neighbours": {"Ba": "18 Mg (8 at 3.84, 8 at 3.99 and 2 at 4.01 Å) and 4 In at 4.31 Å", "Mg1": "4 In at 3.24 Å, 8 Mg at 3.32 Å and 2 Ba at 4.01 Å", "Mg2": "2 In at 3.00 and 3.02 Å, 8 Mg at 3.05 to 3.39 Å and 2 Ba at 3.84 and 3.99 Å", "In": "10 Mg (4 at 3.00, 4 at 3.02 and 2 at 3.24 Å) and 2 Ba at 4.31 Å"}, "lowest_mixture_of_other_formulas": [{"formula": "Mg", "share_of_atoms": 0.583}, {"formula": "BaMg2In2", "space_group": "I4/mmm", "share_of_atoms": 0.417, "formation_energy_eV_per_atom": -0.421, "structure_is_from": "the Materials Project"}], "energy_above_that_mixture_meV_per_atom": 12}, "notes_on_the_results": {"notes": ["The relaxed crystal is itself among the listed phases, one from Alexandria.", "No moments survive from a start with parallel spins."]}, "run_times": {"relaxation_and_ground_state": ["The learned potential PET-MAD, first guess at the structure, which DFT may not use (24 atoms): 13 s on 4 vCPUs (AMD EPYC).", "r²SCAN single point, 2 runs (24 atoms): 12 s (48 k-points, light settings) and 32 s (3×3×3 k-mesh, spin-polarised) on 4 vCPUs (AMD EPYC).", "r²SCAN single point, 2 runs (24 atoms): 11 s (160 k-points) and 13 s (48 k-points, spin-polarised, light settings) on 16 vCPUs (AMD EPYC).", "r²SCAN relaxation (24 atoms, 81 k-points, 4 steps): 15 s on 16 vCPUs (AMD EPYC).", "r²SCAN single point with band energies (24 atoms, 96 k-points, bands at 50 k-points): 20 s on 16 vCPUs (AMD EPYC).", "Together these used 20 vCPU-minutes."]}}